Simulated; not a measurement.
{"material": "amorphous Si₉₁Ba₉ oxide", "nominal_atomic_percent": {"Ba": 3.09, "O": 65.64, "Si": 31.27}, "how_its_cells_were_made": "The learned potential PET-MAD-S 1.6 cooled 6 melts of about 99 atoms (starting temperature 4200 to 4500 K) at 93 to 99 K/ps, with its pressure corrected to DFT's, to 45% of their starting temperature, and then to 300 K in a few ps. VASP, in r²SCAN+rVV10 without spin, then relaxed each glass's atoms and volume at 0 K. Springs kept the hot anions from pairing. So fast a quench leaves more disorder than a real glass has, and the composition may really crystallise or unmix.", "cells": 6, "density": {"method": "The volume that VASP's r²SCAN+rVV10 gave after the learned potential's quench.", "known_error": "It was 4% from the measured density (root mean square) in 45 oxide glasses and dense films.", "g_per_cm3": 2.62}, "thermal_conductivity": {"method": "Calculated by the harmonic theory of Allen and Feldman, in r²SCAN+rVV10 without spin, by our plane-wave PAW DFT code. That relaxed each cell's atoms again at its volume, to 0.003 eV/Å, and found its force constants by perturbation theory, at 500 eV and Γ. They were interpolated to 4×4×4 wavevectors, with the long-ranged forces of the Born charges. A mode's diffusivity sums its couplings to the others by the heat flux, and we gave that sum's delta function a Gaussian's standard deviation of 1.5 meV, which is four spacings of the lower half of the modes. The modes have Bose–Einstein statistics, and the structure is frozen at every temperature. Anharmonicity, the long free paths of sound waves, any electrons' heat and a film's interfaces are left out.", "known_error": "It usually reads low, and it failed its check on films. For about 55 bulk oxide glasses at room temperature, it gave a median 0.8 of the measured value, and 0.65 to 1.1 for eight in ten. About a quarter of those were measured as diffusivities, which we multiplied by our own heat capacities. For 19 oxide and nitride films the median was 0.8 too, but that range was 0.5 to 1.6, and it predicted the changes between one laboratory's films no better than assuming none. In–Zn and In–Ga–Zn oxides read 0.45 to 0.75, and no oxide of Hf or Zr could be checked. Other temperatures are nearly unchecked, and the cold values can be much lower still, as Si₃N₄'s was at 100 K.", "numerical_tests": "In tests on three to fourteen oxide cells each, other k-points, a higher cutoff or HSE06 moved the value at 300 K by under 2%. Twice the atoms moved Al₂O₃'s by 2%, and SiO₂'s by −1 ± 8%. VASP's force constants, with our own sum, agreed within 3% in two cells.", "cautions": ["Some of these results are doubtful; see the notes after them."], "at_300_k_w_per_m_k": 0.835, "its_standard_error_over_the_cells": 0.03, "by_cell_at_300_k_w_per_m_k": {"1": 0.916, "2": 0.797, "3": 0.923, "4": 0.819, "5": 0.795, "6": 0.76}, "thermal_diffusivity_at_300_k_mm2_per_s": 0.495, "by_temperature_w_per_m_k": {"100 K": 0.414, "150 K": 0.575, "200 K": 0.689, "250 K": 0.772, "300 K": 0.835, "400 K": 0.923, "500 K": 0.978, "600 K": 1.01}, "notes_on_the_results": {"cautions": ["In cells 1 and 6, some interpolated modes away from Γ are imaginary, and are left out."]}}, "minimum_thermal_conductivity": {"method": "Cahill and Pohl's formula, for comparison, with the speeds of sound from Voigt's averages of VASP's r²SCAN+rVV10 elastic constants. For those a learned potential proposed how the ions follow a strain.", "known_error": "For about 75 oxides and nitrides, the value at 300 K was a median 1.0 times the measured one, and 0.7 to 1.6 for eight in ten. Such cells' Young's moduli average about a fifth under the measured ones, so the speeds are probably a tenth low.", "longitudinal_and_transverse_speeds_km_per_s": [5.21, 3.09], "at_300_k_w_per_m_k": 0.94, "at_high_temperature_w_per_m_k": 1.0}, "thermodynamics": {"method": "Our harmonic sums over the same r²SCAN+rVV10 modes of our DFT code, at constant volume.", "known_error": "They weren't checked against measurements. They leave out anharmonicity, expansion, the glass transition and the configurational entropy.", "heat_capacity_j_per_g_k": {"100 K": 0.244, "150 K": 0.371, "200 K": 0.478, "250 K": 0.568, "300 K": 0.644, "400 K": 0.76, "500 K": 0.839, "600 K": 0.893}, "vibrational_entropy_at_300_k_j_per_k_and_mole_of_atoms": 15.3, "zero_point_energy_mev_per_atom": 101.0}, "vibrations": {"method": "Our sums over the same harmonic r²SCAN+rVV10 modes and Allen–Feldman diffusivities of our DFT code, with the cells pooled. A participation ratio is 1 where all atoms share a mode's energy equally.", "known_error": "They weren't checked against measurements. In four cells of various glasses, VASP's wavenumbers agreed within about 5 cm⁻¹ (root mean square). So small a cell describes the lowest band poorly, and overstates a localised mode's participation ratio.", "columns": ["per cent of the modes", "their mean diffusivity in mm²/s", "per cent of the conductivity at 300 K", "their mean participation ratio at Γ", "per cent of the infrared intensity at Γ, by the Born charges of every cell"], "by_wavenumber_per_cm": {"0 to 100": [8.0, 0.725, 19.3, 0.23, 0.4], "100 to 200": [11.5, 0.71, 26.0, 0.48, 0.6], "200 to 300": [11.5, 0.556, 18.9, 0.47, 1.1], "300 to 400": [13.1, 0.46, 15.9, 0.48, 4.0], "400 to 500": [11.9, 0.341, 9.4, 0.45, 11.0], "500 to 600": [4.9, 0.257, 2.5, 0.39, 2.4], "600 to 700": [4.8, 0.355, 2.7, 0.36, 2.8], "700 to 800": [6.7, 0.284, 2.4, 0.31, 4.7], "800 to 900": [5.9, 0.164, 1.0, 0.24, 5.6], "900 to 1000": [3.9, 0.074, 0.2, 0.11, 15.9], "1000 to 1100": [8.8, 0.166, 0.8, 0.22, 36.1], "1100 to 1200": [6.9, 0.274, 0.8, 0.21, 13.3], "1200 to 1300": [2.0, 0.196, 0.1, 0.09, 2.1]}}, "dielectric_response": {"method": "Perturbation theory in r²SCAN+rVV10 by our DFT code, on a shifted 2×2×2 mesh, with the ions' part from the harmonic modes at Γ. One soft mode can dominate that part in a cell, so these are medians over every cell.", "known_error": "These weren't themselves checked against measurements. In 356 oxide cells both constants were a median 2% above those of a method in VASP, whose static constant erred by about 25% against measured oxides. That one was 1.6 to 1.8 times too high for five of nine films with much La or Zr, and only 0.4 to 0.6 of the four highest measured constants, those of Nb₂O₅, SrTa₂O₆, LaLuO₃ and a bismuth borate.", "electronic_dielectric_constant": 2.28, "static_dielectric_constant": 5.2, "mean_born_charges_e": {"Ba": 2.56, "O": -1.64, "Si": 3.2}}, "run_times": ["r²SCAN+rVV10 relaxation, perturbation theory with a field and Allen–Feldman sums in our DFT code, 6 runs (99 atoms): 413 to 531 s each on 16 vCPUs (AMD EPYC, Intel Xeon)."]}